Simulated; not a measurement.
{"formula": "Ca5MgCl12", "space_group": "C2/m", "property": "effective masses", "method": {"name": "r²SCAN+rVV10 without spin–orbit coupling or phonons, as the bare bands' conductivity masses, averaged over each edge's carriers at 300 K", "program": "The DFT code and BoltzTraP2 26.3.1", "known_error": "In our tests against HSE06 with spin–orbit coupling, r²SCAN's mean masses were 8% off for the electrons of 12 semiconductors and 13% off for the holes of nine, which were mostly too light."}, "notes": ["The layers lie in the ab plane.", "A carrier's mass is the harmonic mean over directions.", "The distance to the next band is the least at one k-point, among the states within 0.1 eV of the edge.", "The calculated cell is nearly 3 copies of a smaller one. That folds the bands, so the next band can be the same one, brought from another wavevector.", "The remaining notes are on the crystal's structure and ground state.", "The gap of a halide in r²SCAN+rVV10 is typically 25 to 35% too narrow, by our tests."], "structure": {"cell": {"a": 6.933, "b": 12.009, "c": 11.702, "beta": 101.39}, "sites": [["Ca", "2a", 0, 0, 0], ["Ca", "4g", 0, 0.3333, 0], ["Ca", "4h", 0, 0.1667, 0.5], ["Mg", "2d", 0, 0.5, 0.5], ["Cl", "4i", 0.2292, 0, 0.6181], ["Cl", "4i", 0.3741, 0, 0.1237], ["Cl", "8j", 0.1945, 0.3449, 0.6181], ["Cl", "8j", 0.1245, 0.1669, 0.8739]], "relaxed_in": "r²SCAN+rVV10", "starting_structure": "a calculated one from the Alexandria database"}, "values": {"electron_mass_mₑ": 1.4, "electron_masses_by_direction_mₑ": {"along a": 0.96, "along b": 0.97, "normal to the ab plane": 7.3}, "electron_mass_within_layers_mₑ": 0.96, "electron_density_of_states_mass_mₑ": 3.7, "effective_density_of_conduction_states_at_300_K_per_cm3": 1.8e+20, "distance_to_the_next_conduction_band_eV": 0.1, "hole_mass_mₑ": 1.7, "hole_masses_by_direction_mₑ": {"normal to the ab plane": 0.81, "along a": 3.5, "along b": 3.5}, "hole_mass_within_layers_mₑ": 3.5, "hole_density_of_states_mass_mₑ": 2.1, "effective_density_of_valence_states_at_300_K_per_cm3": 7.5e+19, "distance_to_the_next_valence_band_eV": 0.35}, "ground_state": {"method": "r²SCAN+rVV10", "program": "dft", "energy_above_hull_meV_per_atom": 35, "magnetic_order": "none"}, "run_times": {"this_property": ["r²SCAN+rVV10 single point with band energies, 6 runs (18 atoms, 24 k-points): from 8 s (bands at 9 k-points) to 85 s (bands at 320 k-points) on 16 vCPUs (Intel Xeon), summing to 3.8 min.", "BoltzTraP2, band interpolation and Boltzmann transport (18 atoms, 8 bands, 562 irreducible k-points): 15 s on 4 vCPUs (AMD EPYC).", "Together these used 61 vCPU-minutes."]}}